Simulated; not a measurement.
{"formula": "Cu3In", "space_group": "Pmmn", "property": "plasma frequency and Fermi velocity", "method": {"name": "r²SCAN", "program": "The DFT code and BoltzTraP2 26.3.1", "known_error": "In our tests on 28 metals, its plasma frequencies missed the measured ones by 13% in the median and were mostly too high, most of all in the magnets Fe and FeSn, at 1.7 and 2.6 times the measured."}, "notes": ["BoltzTraP2 interpolated the bands from 1980 irreducible k-points. The sums over the Fermi surface are at 300 K, without spin–orbit coupling. The plasma frequency is Drude's, unscreened. All electrons are taken to have one mean free path λ, which isn't calculated. Correlations that make electrons heavier are left out."], "structure": {"origin_choice": 2, "cell": {"a": 4.295, "b": 5.354, "c": 4.818}, "sites": [["Cu", "2a", 0.25, 0.25, 0.2066], ["Cu", "4e", 0.25, 0.5047, 0.6502], ["In", "2b", 0.25, 0.75, 0.147]], "relaxed_in": "r²SCAN", "starting_structure": "a calculated one from the Alexandria database"}, "values": {"plasma_frequency_eV": 8.12, "rms_fermi_velocity_1e5_m_per_s": 10.6, "resistivity_times_mean_free_path_1e-16_ohm_m2": 8.26, "lowest_plasma_frequency_eV": 7.62, "highest_plasma_frequency_eV": 8.68, "resistivity_times_mean_free_path_along_best_axis_1e-16_ohm_m2": 7.61, "resistivity_times_mean_free_path_along_worst_axis_1e-16_ohm_m2": 9.02}, "ground_state": {"method": "r²SCAN", "program": "dft", "energy_above_hull_meV_per_atom": 24, "magnetic_order": "none"}, "notes_on_the_results": {"notes": ["The plasma frequency is 8.68 eV along a, 8.01 along c and 7.62 along b, with a root mean square of 8.12. On their own k-mesh, these sums have 0.31 states per eV and atom at the Fermi level.", "The resistivity times λ is 7.61 × 10⁻¹⁶ Ω m² along a, 8.28 along c and 9.02 along b, with a harmonic mean of 8.26."]}, "run_times": {"this_property": ["r²SCAN single point with band energies (8 atoms, 420 k-points, bands at 128 k-points): 20 s on 4 vCPUs (AMD EPYC).", "r²SCAN single point with band energies, 7 runs (8 atoms, 420 k-points): from 9 s to 19 s (both of those: bands at 320 k-points) on 16 vCPUs, summing to 98 s.", "BoltzTraP2, band interpolation and Boltzmann transport, 4 runs (8 atoms, 6 bands): from 13 s (128 irreducible k-points) to 29 s (1,980 irreducible k-points) on 4 vCPUs (AMD EPYC), summing to 68 s.", "Together these used 32 vCPU-minutes."]}}